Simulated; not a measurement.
{"formula": "SrAu3Sn2", "space_group": "C2/m", "property": "orbital make-up of the electronic states", "method": {"name": "r²SCAN, with Löwdin's projections of the states", "program": "our DFT code", "known_error": "In our tests on 61 crystals, our DFT code and VASP agreed within 0.05 eV on a centre and 1 point on a share nine times in ten, but another choice of orbitals often changes a share by 10 to 60% of itself, and typically moves a centre by 0.1 eV, or by 0.3 for an early metal's d and 0.7 for a metal's p."}, "notes": ["Our DFT code projects the states on free atoms' orbitals, made orthogonal by Löwdin's method, and our own script averages over energy, so counts and shares are approximate.", "A shell's centre is the mean energy of the middle 80% of its filled states, over all its element's atoms, and its marks are the means around their 10% and 90% points. Its count includes its share of the bonds, so a formally empty shell has one too.", "Energies are from the Fermi level, and states are counted down to −12 eV, or −17 for Sn 5s and Sn 5p. A shell may have gaps between its marks, so its centre is a mean and needn't be a level. Weight in a distant band can pull a mark far out, and the centre too.", "Densities of states are of both spins, and are converged to about 5%, except beside narrow peaks and in dips. Those at the Fermi level are averaged over about 0.1 eV, so beside a steep edge they take in its tail.", "The rest of the states lies in shells that aren't named, such as most elements' outer s, or in no orbital, as between the atoms. Most metals' empty p shells aren't projected on, so their neighbours' counts and shares take in part of that weight.", "The empty d shell of Sr is projected on for the shares, and not for the counts.", "The d shell of Sr is wide enough to take in part of the neighbours' states, so its weight at the Fermi level can be too high.", "These states are calculated without spin–orbit coupling, which would split Au 5d and Sn 5p."], "caution": "The crystal's structure or ground state is in some doubt; see the notes after the results.", "values": {"filled_shells": {"Au 5d": {"electrons_per_atom": 9.7, "centre_eV": -4.82, "lower_mark_eV": -6.0, "upper_mark_eV": -3.5}, "Sn 5s": {"electrons_per_atom": 1.7, "centre_eV": -7.47, "lower_mark_eV": -9.7, "upper_mark_eV": -2.0}, "Sn 5p": {"electrons_per_atom": 3.1, "centre_eV": -3.25, "lower_mark_eV": -6.5, "upper_mark_eV": -0.6}}, "states_at_the_fermi_level_per_eV_per_atom": 0.3, "mean_states_per_eV_per_atom_in_ranges_from_the_fermi_level": {"−1.5 to 0 eV": 0.35, "−0.3 to 0 eV": 0.29, "0 to 0.3 eV": 0.33, "0 to 1.5 eV": 0.35}, "shares_at_the_fermi_level_percent": {"Sn 5p": 44, "Sr 4d": 15, "Au 5d": 12, "Sn 5s": 7, "the rest": 22}, "states_at_the_fermi_level_per_eV_per_atom_of_its_element": {"Sr 4d": 0.26, "Au 5d": 0.071, "Sn 5s": 0.065, "Sn 5p": 0.39}}, "structure": {"cell": {"a": 17.139, "b": 4.844, "c": 6.869, "beta": 103}, "sites": [["Sr", "4i", 0.1195, 0, 0.1648], ["Au", "4i", 0.0658, 0, 0.6747], ["Au", "4i", 0.3025, 0, 0.0715], ["Au", "4i", 0.3627, 0, 0.4932], ["Sn", "4i", 0.2297, 0, 0.6774], ["Sn", "4i", 0.4856, 0, 0.2239]], "relaxed_in": "r²SCAN", "starting_structure": "a calculated one from the Alexandria database"}, "ground_state": {"method": "r²SCAN", "program": "our DFT code", "energy_above_hull_meV_per_atom": 36, "magnetic_order": "none"}, "notes_on_the_results": {"notes": ["Within 1.5 eV of the Fermi level the density of states, per eV and atom and averaged over about 0.1 eV, is highest (0.46) at the upper end of that range. Within 1.5 eV of the Fermi level it is lowest (0.25) at +0.50 eV.", "The remaining notes are on the crystal's structure and ground state.", "The crystal lies 36 meV per atom above another structure of this formula, one built by analogy with a form of BaAu₃Sn₂, in space group C2/m too but with its atoms arranged differently."]}, "run_times": {"this_property": ["Our DFT code, r²SCAN single point with density of states, 2 runs (12 atoms, 384 k-points, 1,960-point k-mesh for the density of states): 82 to 94 s each on 16 vCPUs (AMD EPYC).", "Of these, the runs added for the analysis of the shells (methods run: r²SCAN) used 25 vCPU-minutes.", "Of these, the runs added for the analysis of the Fermi level (methods run: r²SCAN) used 22 vCPU-minutes.", "A calculation may also rest on runs that weren't added for it."]}}